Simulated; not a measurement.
{"formula": "Co2MnSn", "space_group": "Fm-3m", "property": "relaxed structure and ground state", "method": {"name": "LAK", "program": "VASP 6.6.1", "in_general": "The crystal is relaxed with density functional theory in VASP, a plane-wave PAW code, using LAK, a meta-GGA functional, with spin. DFT starts from a learned potential's guess (PET-MAD or PET-OMat) where that lies near the starting structure, and from the starting structure too where the guess goes far. A few collinear magnetic orders are tried wherever a moment survives, and the relaxation keeps the starting symmetry unless such an order lowers it. All this is at 0 K, for perfectly ordered crystals, without zero-point energy, spin–orbit coupling, a Hubbard U or long-range dispersion forces. VASP gives the energies, forces and stresses, and our own optimiser moves the atoms and the cell, with the stress corrected for the finite cutoff."}, "values": {"volume_Å3_per_atom": 14.22, "density_g_per_cm3": 8.51, "formation_energy_eV_per_atom": 0.032, "band_gap_eV": 0.0, "magnetic_order": "ferromagnetic", "net_spin_moment_μB_per_formula_unit": 5.96, "largest_atomic_spin_moment_μB": 3.62}, "structure": {"cell": {"a": 6.105}, "sites": [["Co", "8c", 0.25, 0.25, 0.25], ["Mn", "4a", 0, 0, 0], ["Sn", "4b", 0.5, 0.5, 0.5]], "relaxed_in": "LAK", "starting_structure": "a measured one from the Crystallography Open Database", "before_relaxation": {"space_group": "Fm-3m", "cell": {"a": 6.01}, "sites": [["Co", "8c", 0.25, 0.25, 0.25], ["Mn", "4a", 0, 0, 0], ["Sn", "4b", 0.5, 0.5, 0.5]]}}, "measured": ["Measured at an unlisted temperature: a = 6.010 Å (Monatshefte für Chemie 107, 977, 1976; COD 1525316). The relaxed volume is 4.8% larger."], "notes_on_the_results": {"notes": ["Relaxed Co₂MnSn: space group Fm-3m, 4 atoms in the primitive cell, 14.22 Å³ per atom, 8.51 g/cm³", "Neighbours: Co has 4 Mn at 2.64 Å, 4 Sn at 2.64 Å and 6 Co at 3.05 Å. Mn has 8 Co at 2.64 Å and 6 Sn at 3.05 Å. Sn has 8 Co at 2.64 Å and 6 Mn at 3.05 Å.", "Formation energy: 0.032 eV per atom, from ferromagnetic fcc Co (space group Fm-3m; LAK puts this form 66 meV per atom lower than hcp Co), antiferromagnetic δ-Mn (space group Im-3m, not its usual form) and grey Sn (space group Fd-3m).", "Magnetism: ferromagnetic, with a net moment of 5.96 μB per formula unit (μ₀M = 1.220 T). The moments within atomic spheres, whose radii are about 0.4 of each atom's shortest bond and so grow with it, are Co 1.43, Mn 3.62, Sn −0.05 μB.", "This is the lowest state found from eight collinear starts. On the structure relaxed from parallel spins, rougher runs with fewer k-points give the states these energies in meV per Co or Mn atom, by the share of pairs that are opposed: parallel, 0; 1/4 of Co–Mn at 2.64 Å and 1/3 of Co–Co at 3.05 Å, +39; 1/4 of Co–Mn at 2.64 Å and half of Co–Co at 3.05 Å, +46. With each relaxed and with the full k-points, the best other state of short period lies 30 meV per Co or Mn atom higher. An order that turns over less often, as with two layers up and two down, or unevenly, as with one spin in four, lies closer to parallel spins, at +14.6 meV per Co or Mn atom with the full k-points, but isn't counted as the best other state. The list leaves out further states, from +134 up.", "Band gap (LAK): none, so it is a metal. The density of states at the Fermi level, averaged over about 0.1 eV, is 0.89 per eV per atom. Its spin polarisation is 55%, in favour of the minority spin."]}, "run_times": {"this_calculation": ["VASP, LAK single point, 9 runs (spin-polarised, light settings): from 54 s (4 atoms, 5×5×5 k-mesh) to 12 min (8 atoms, 216 k-points) on 4 vCPUs, summing to 39 min.", "VASP, LAK single point, 3 runs (spin-polarised): from 11 min (16 atoms, 108 k-points, light settings) to 66 min (16 atoms, 500 k-points) on 16 vCPUs, summing to 92 min.", "The learned potential PET-OMat, finite-difference Hessian to precondition DFT's relaxation, 8 runs: from 7 s to 16 s (both of those: 8 atoms) on 4 vCPUs, summing to 93 s.", "VASP, LAK relaxation (4 atoms, 7×7×7 k-mesh, spin-polarised, 4 steps): 5.5 min on 4 vCPUs (Intel Xeon).", "VASP, LAK relaxation, 6 runs (spin-polarised): from 7.5 min (4 atoms, 2,000 k-points, 3 steps) to 1.9 h (16 atoms, 96 k-points, 8 steps) on 16 vCPUs, summing to 3.4 h.", "VASP, LAK relaxation (16 atoms, 500 k-points, spin-polarised, 5 steps): 2.2 h on 32 vCPUs (AMD EPYC).", "VASP, LAK single point with band energies (4 atoms, 2,000 k-points, bands at 72 k-points, spin-polarised): 3.4 min on 16 vCPUs (AMD EPYC).", "Together these used 154 vCPU-hours."]}}